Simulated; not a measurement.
{"formula": "CaMn3Cl8", "space_group": "R-3m", "property": "lattice thermal conductivity", "of": {"temperature_K": 300}, "method": {"name": "the phonons' Boltzmann equation with three-phonon, four-phonon and isotope scattering but none by spins, and wave-like tunnelling between branches, on forces from r²SCAN+U+rVV10", "program": "The DFT code, phono3py 4.13 and FourPhonon 1.3, with our own scripts for the force constants", "known_error": "In our test of r²SCAN+rVV10 near 300 K on 14 crystals of layers or chains, and none of molecules, it was typically a factor of 1.4 from the measured value, and mostly too high. None of those was a metal or a magnet, or held hydrogen."}, "notes": ["The crystal is taken as perfectly ordered, and any mixing of its elements on one kind of site, as in a solid solution, would usually lower the conductivity, and greatly if their masses differ widely.", "The conductivity is a mean over directions, for the perfect lattice as it is at 0 K, whether or not that survives to this temperature.", "The force constants were fitted to the forces in 46 randomly displaced supercells, with Born charges found by perturbation theory with PBEsol+U, on the crystal as relaxed in that, with a U of 3.9 eV on Mn.", "Across weak bonds the value is the least sure: in three layered crystals, other random supercells moved it by 11 to 24%, and the ratio of the best direction to the worst by up to 37%.", "The forces are those of the antiferromagnetic state that was calculated, at 0 K. Heat that the spins carry is left out, and so is their scattering of phonons. That scattering would lower the lattice's part, above all where the spins are disordered. In our test at 300 K, MnF₂, MnO and MnTe, and NiO and Fe₂O₃ with a U, came out at 0.7 to 1.4 times their measured conductivities, but Cr₂O₃ at 3.4 times.", "The strongest bonds set the cubic forces' share, which says little of a loosely held atom.", "The carriers' medians are weighted by the heat that each mode carries, and that of the free path needn't be the product of the other two. These medians follow whichever modes still carry the heat, so more scattering can raise them.", "The carriers' speed along a direction is only its part that way, and the figures that name no direction are of the mean.", "Branches are counted from the lowest at each wavevector.", "The phonons' mesh has 729 wavevectors, and a listed mode's share of the heat is that of all its equivalent wavevectors together. The modes nearest Γ also stand for the longer waves that the mesh misses, so their shares, and those of the lowest frequencies, depend on the mesh.", "Tunnelling between branches is in the conductivity, and is left out of the shares of the heat and of the medians.", "An element's sites are numbered in the order in which the structure lists them.", "The heat capacity and the diffusivity too are the vibrations' alone.", "Wavevectors q are in the reciprocal axes of the conventional cell.", "The remaining notes are on the crystal's structure and ground state.", "In our tests on five chlorides and bromides, the gap in r²SCAN with a U was up to 1.5 eV too narrow.", "r²SCAN+U+rVV10 can choose the wrong magnetic order, or give one to a crystal that really has none."], "caution": "The crystal's structure or ground state is in some doubt; see the notes after the results.", "structure": {"cell": {"a": 7.57, "c": 17.396}, "sites": [["Ca", "3a", 0, 0, 0], ["Mn", "9e", 0.5, 0, 0], ["Cl", "6c", 0, 0, 0.2538], ["Cl", "18h", 0.1576, 0.8424, 0.5862]], "relaxed_in": "r²SCAN+U+rVV10 (U = 1.7 eV on Mn)", "starting_structure": "a calculated one from the Alexandria database"}, "values": {"conductivity_W_per_m_K": 2.4, "conductivity_by_axis_W_per_m_K": {"a": 3.1, "b": 3.1, "c": 0.83}, "isotopically_pure_conductivity_W_per_m_K": 2.4, "conductivity_in_100_nm_grains_W_per_m_K": 1.9, "conductivity_by_axis_within_one_100_nm_grain_W_per_m_K": {"a": 2.5, "b": 2.5, "c": 0.61}, "frequency_below_which_heat_is_carried_in_100_nm_grains_cm-1": {"50%": 54, "90%": 115}, "percent_of_heat_by_the_lowest_three_branches_in_100_nm_grains": 59, "lattice_thermal_diffusivity_mm2_per_s": 1.5, "isochoric_heat_capacity_MJ_per_m3_K": 1.62, "heat_carriers": {"median_free_path_nm": 17, "median_speed_km_per_s": 2.4, "median_lifetime_ps": 6.6, "percent_of_heat_capacity_that_carries_half_the_heat": 1.8}, "heat_carriers_along_the_best_direction": {"median_speed_km_per_s": 2.0, "median_lifetime_ps": 5.5, "percent_of_heat_capacity_that_carries_half_the_heat": 1.1}, "heat_carriers_along_the_worst_direction": {"median_speed_km_per_s": 1.4, "median_lifetime_ps": 13, "percent_of_heat_capacity_that_carries_half_the_heat": 0.3}, "frequency_below_which_heat_is_carried_cm-1": {"50%": 47, "90%": 105}, "percent_of_heat_by_frequency_cm-1": {"0 to 20": 13, "20 to 40": 30, "40 to 60": 22, "60 to 80": 11, "80 to 100": 12, "100 to 120": 5, "120 to 140": 2, "140 to 160": 1, "over 160": 4}, "percent_of_heat_by_branch": {"1": 15, "2": 24, "3": 27, "4": 1, "5": 5, "6": 7, "7 to 36": 20}, "modes_that_carry_the_most_heat": [{"branch": 3, "at": "q = (1/9, 0, 0)", "equivalent_wavevectors": 6, "frequency_cm-1": 27, "speed_km_per_s": 4.6, "lifetime_ps": 26, "percent_of_heat": 5.2}, {"branch": 3, "at": "q = (1/9, 0, 1/3)", "equivalent_wavevectors": 6, "frequency_cm-1": 30, "speed_km_per_s": 4.1, "lifetime_ps": 22, "percent_of_heat": 3.4}, {"branch": 2, "at": "q = (1/9, 0, 0)", "equivalent_wavevectors": 6, "frequency_cm-1": 16, "speed_km_per_s": 2.7, "lifetime_ps": 46, "percent_of_heat": 3.2}, {"branch": 3, "at": "q = (0, 1/9, 1/3)", "equivalent_wavevectors": 6, "frequency_cm-1": 29, "speed_km_per_s": 4.0, "lifetime_ps": 17, "percent_of_heat": 2.5}, {"branch": 3, "at": "q = (1/9, 1/9, 1/3)", "equivalent_wavevectors": 12, "frequency_cm-1": 47, "speed_km_per_s": 4.2, "lifetime_ps": 7.2, "percent_of_heat": 1.9}, {"branch": 2, "at": "q = (0, 1/9, 1/3)", "equivalent_wavevectors": 6, "frequency_cm-1": 19, "speed_km_per_s": 2.5, "lifetime_ps": 29, "percent_of_heat": 1.7}, {"branch": 2, "at": "q = (1/9, 1/9, 1/3)", "equivalent_wavevectors": 12, "frequency_cm-1": 29, "speed_km_per_s": 2.6, "lifetime_ps": 14, "percent_of_heat": 1.4}, {"branch": 2, "at": "q = (1/9, 0, 1/3)", "equivalent_wavevectors": 6, "frequency_cm-1": 17, "speed_km_per_s": 2.4, "lifetime_ps": 25, "percent_of_heat": 1.3}], "heat_capacity_weighted_anharmonic_linewidth_percent_of_frequency": 3.5, "cubic_forces_at_classical_thermal_displacements_percent_of_harmonic": 22, "four_phonon_percent_of_heat_carrying_phonons_scattering": 13, "tunnelling_percent_of_conductivity": 12}, "ground_state": {"method": "r²SCAN+U+rVV10", "program": "dft", "energy_above_hull_meV_per_atom": 20, "magnetic_order": "antiferromagnetic", "kind_of_order_is_decided_in_this_method": false}, "notes_on_the_results": {"notes": ["The conductivity would be 17% higher without four-phonon scattering, and 3% lower in the relaxation-time approximation.", "Our own correction for the longest sound waves, which phono3py's mesh samples poorly, gives 9% of the conductivity.", "The grains' walls are taken to scatter every phonon. The conductivity in grains includes 0.28 W/(m K) of tunnelling, which was calculated again with the walls' scattering added to the modes' widths. The values by axis within one grain include tunnelling.", "Tunnelling isn't calculated again for the mean values without four-phonon scattering and with one isotope of each element, but is held at 0.28 W/(m K).", "By the fitted force constants, the lowest optical mode at Γ is 64 cm⁻¹, with 45% of its kinetic energy on Ca, 42% on Cl (36% on Cl2) and 13% on Mn; and the lowest mode of the waves that double the cell, at q = (0, 0, 3/2), is 28 cm⁻¹, moving the atoms mostly perpendicular to c, with 56% of its kinetic energy on Cl (41% on Cl2 and 15% on Cl1) and 36% on Mn. Under 40 cm⁻¹ the fit can be off by tens of cm⁻¹, and can hide a weak instability. A mode can be low because its atoms are heavy, so these shares needn't show which atom is held most loosely.", "A separate calculation of its harmonic spectrum, by frozen waves, found no imaginary mode at its own wavevectors.", "The remaining notes are on the crystal's structure and ground state.", "The crystal's relaxation began in space group C2/m with 12 atoms in the primitive cell, and ended within 0.03 Å of the higher symmetry of space group R-3m.", "The magnetic order is undecided, since the lowest states are too close to rank with confidence.", "The gap depends on the order: in r²SCAN+U+rVV10 and on the same k-points, another state, with a net moment of 15.0 μB per formula unit, has a gap that is 0.19 eV narrower."]}, "run_times": {"this_property": ["Drawing of randomly displaced supercells: 2 s on 4 vCPUs (AMD EPYC).", "r²SCAN+U+rVV10 single point, 50 runs (spin-polarised): from 8 s (72 atoms, 1 k-point) to 1.7 min (120 atoms, 2 k-points) on 16 vCPUs, summing to 22 min.", "PBEsol+U single point (24 atoms, 25 k-points, spin-polarised): 15 s on 4 vCPUs (Intel Xeon).", "PBEsol+U relaxation, 3 runs (24 atoms, spin-polarised): from 11 s (25 k-points, 2 steps) to 18 s (25 k-points, 7 steps) on 16 vCPUs, summing to 43 s.", "PBEsol+U single point with band energies, 2 runs (24 atoms, 64 k-points, spin-polarised): 6 s (bands at 3 k-points) and 13 s (bands at 26 k-points) on 16 vCPUs (AMD EPYC).", "PBEsol+U DFPT permittivity and Born charges with their ground state (24 atoms, 25 k-points, further k-points of its own for the field's response, spin-polarised): 35 s on 16 vCPUs (AMD EPYC).", "phono3py and FourPhonon, phonon Boltzmann transport with three-phonon scattering and randomly sampled four-phonon processes, after a fit of force constants to given forces (12 atoms, 729 three-phonon q-points): 3.5 min on 16 vCPUs (AMD EPYC).", "Together these used 7.4 vCPU-hours."]}}